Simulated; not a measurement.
{"formula": "MgHf2O5", "space_group": "Cmcm", "property": "point defect", "of": {"defect": "Hf on Mg's site"}, "method": {"name": "HSE06 supercell at one k-point, with the atoms held where r²SCAN left them after a search in PBEsol, and corrected for its size", "program": "VASP 6.6.1, with our DFT code for the band gap and the permittivities, and pydefect 0.10.1 for the correction", "known_error": "This sort of defect wasn't checked systematically, but donors' levels deeper than 0.1 eV were 0.3 eV from measured ones on average, and anion vacancies' 0.5 eV."}, "notes": ["Charges from +2 to −4 were calculated, in a supercell of 80 atoms whose images lie 10.3 Å apart. There, at one mean-value k-point, away from Γ, VASP relaxed 30 defect structures with PBEsol, and then, with r²SCAN, the best at each charge that the defect held. A relaxation stops, often at its first step in the second functional, once it is predicted to gain under 4 meV more in the first or 8 meV in the second, and that gain is counted. One that runs out of steps may have up to 50 meV left. The size correction (after Kumagai and Oba) uses a static permittivity of 11.0 to 13.0 by axis.", "VASP then ran HSE06 on seven of the defect's structures and on the perfect cell, with the atoms held. Those are the states that were stable in r²SCAN or might become so, with any other spin that lay lowest in PBEsol but that neither of the two could hold, and the hybrid hasn't tested any other charge. The valence-band top is the perfect cell's highest level, moved by r²SCAN's step from its k-point to the true top, and the gap of 6.5 eV is HSE06's by our DFT code. These values leave out spin–orbit coupling, which hardly changes the ground state's gap.", "Only the nearest neighbours are listed, so longer bonds may be left out.", "The remaining notes are on the crystal's structure and ground state.", "The gap in r²SCAN is typically 20 to 30% too narrow, by our tests."], "caution": "Some of these results are doubtful; see the notes after them.", "values": {"host_band_gap_eV": 6.45, "stable_charges": [2, 0, -1, -2, -4], "further_charges_may_be_stable": true, "transition_levels": [{"charges": "+2/0", "above_valence_band_eV": 5.56, "below_conduction_band_eV": 0.89}, {"charges": "0/-1", "above_valence_band_eV": 5.57, "below_conduction_band_eV": 0.88}, {"charges": "-1/-2", "above_valence_band_eV": 5.7, "below_conduction_band_eV": 0.76}, {"charges": "-2/-4", "above_valence_band_eV": 6.42, "below_conduction_band_eV": 0.03}]}, "structure": {"cell": {"a": 3.953, "b": 10.297, "c": 10.407}, "sites": [["Mg", "4c", 0, 0.1854, 0.25], ["Hf", "8f", 0, 0.1369, 0.5684], ["O", "4c", 0, 0.7717, 0.25], ["O", "8f", 0, 0.0491, 0.1136], ["O", "8f", 0, 0.3063, 0.0672]], "relaxed_in": "r²SCAN", "starting_structure": "a guess, made by putting other elements into another crystal's structure, and relaxing or resizing it with learned potentials"}, "ground_state": {"method": "r²SCAN", "program": "our DFT code", "energy_above_hull_meV_per_atom": 42, "magnetic_order": "none"}, "notes_on_the_results": {"notes": ["As the Fermi level rises through the gap, the defect's charge goes from +2 to 0, then −1, then −2, then −4. (+2/0) lies 5.56 eV above the valence-band top and 0.89 eV below the conduction-band bottom. It takes more than one electron at once, but there the charge +1 lies 0.04 eV higher, so near that a negative U isn't shown. (0/−1) lies 5.57 eV above the valence-band top and 0.88 eV below the conduction-band bottom. (−1/−2) lies 5.70 eV above the valence-band top and 0.76 eV below the conduction-band bottom. (−2/−4) lies 6.42 eV above the valence-band top and 0.03 eV below the conduction-band bottom. It takes more than one electron at once, but there the charge −3 lies 0.00 eV higher, so near that a negative U isn't shown.", "Counting from the valence-band top, the study from r²SCAN's energies, in the same gap, has (+2/0) at 5.45 eV; (0/−1) at 5.47 eV; (−1/−2) at 5.65 eV; (−2/−3) at 6.29 eV; (−3/−4) at 6.35 eV.", "At a charge of +2, it has 6 O at 2.01 to 2.19 Å, where Mg had 6 O at 2.00 to 2.27 Å. At a charge of 0, it has 6 O at 2.00 to 2.35 Å, where Mg had 6 O at 2.00 to 2.27 Å. At a charge of −1, with one unpaired electron and 74% of the atoms' spin on three Hf, it has 5 O at 2.01 to 2.38 Å, where Mg had 6 O at 2.00 to 2.27 Å (of which 1 O is now 2.58 Å away), and lies 0.4 Å off the site, and one O atom has moved 1.0 Å off its site. At a charge of −2, it has 4 O at 1.99 to 2.32 Å, where Mg had 6 O at 2.00 to 2.27 Å (of which 2 O are now 2.53 to 2.84 Å away), and lies 0.5 Å off the site, and one O atom has moved 1.1 Å off its site. At a charge of −4, it has 3 O at 2.06 to 2.43 Å, where Mg had 6 O at 2.00 to 2.27 Å (of which 3 O are now 2.55 to 2.64 Å away), and lies 0.5 Å off the site, and 2 O atoms have moved 1.1 Å off their sites.", "Where Hf has a partly filled d or f shell, its levels are less sure, since its structures and spins come from semilocal functionals, and a hybrid too can misplace such a shell. That near the conduction-band bottom, and at so high a charge, (−2/−4) may not lie in the gap at all, given the error of the correction for the cell's size.", "The charge −1 is stable by only 0.06 eV, which is within this method's error, so it may not be stable at all. In the study in r²SCAN, the last electron at a charge of −4 is bound hardly more deeply, if at all, than one that traps itself in the perfect crystal, which gains 0.32 eV with its self-interaction avoided. So it may belong or pass to the host, and that charge may not be stable. HSE06 often makes so wide a gap too narrow, by a few tenths of an eV or, in the widest, by over 2 eV, so levels may lie further from one edge or both than is given, and one just inside the true gap may be missed."]}, "run_times": {"this_property": ["Our DFT code, r²SCAN single point (16 atoms, 48 k-points): 11 s on 4 vCPUs (AMD EPYC).", "Our DFT code, HSE06 single point with band energies (16 atoms, 24 k-points, bands at 2 k-points): 48 s on 16 vCPUs (AMD EPYC).", "Our DFT code, r²SCAN single point with band energies (16 atoms, 96 k-points, bands at 4 k-points): 11 s on 4 vCPUs (AMD EPYC).", "Our DFT code, r²SCAN DFPT Γ-point phonons, permittivity and Born charges with their ground state (16 atoms, 48 k-points, further k-points of its own for the field's response): 34 s on 16 vCPUs (AMD EPYC).", "pydefect, finite-size charge corrections, 34 runs: 2 to 3 s each on 4 vCPUs, summing to 94 s.", "Its runs, timed or not, include those on the perfect crystal, and the semilocal search for the defect's structures."]}}